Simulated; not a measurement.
{"formula": "Dy2NiAs2", "space_group": "P6_3/mmc", "property": "Seebeck coefficient against doping and temperature", "of": {"carriers": "holes"}, "method": {"name": "Boltzmann equation at a constant relaxation time, on r²SCAN's bands with spin–orbit coupling", "program": "VASP 6.6.1 and BoltzTraP2 26.3.1", "known_error": "In our tests on six undoped semimetals at 300 K, it had the wrong sign in four, and missed the measured coefficients by 9 to 177 μV/K. In later tests with our DFT code on ScAs and WSi₂, whose bands overlap by over 1 eV, it had the right signs, and missed their small coefficients by up to 7 μV/K. Our only test on a doped crystal whose bands overlap by over 0.1 eV in r²SCAN was Cu₃SbSe₄, which is really a semiconductor, and there it missed measured coefficients by up to 340 μV/K."}, "notes": ["The bands are VASP's, with its own PAW files, since our DFT code can't give spin–orbit coupling with the PAW files that we made to hold 4f in the core. So their gap without the coupling can differ from the ground state's.", "Each mass is that of one parabolic band with as many holes and the same conductivity or Seebeck coefficient. Those are of the holes alone, and count the undoped crystal's own among them.", "The values without an axis are for grains of all orientations side by side.", "While one sign of carrier conducts, the coefficient depends on how the relaxation time changes with energy, and not on its length. The second set of values has scattering in proportion to the density of states, which in doped crystals missed measurements by more, nearly always falling short, and sometimes had the wrong sign. Among undoped semimetals it had the measured sign in CoSi, NbP, NbAs, TaAs and ScAs, but on r²SCAN's bands not in Fe₂VAl.", "Doping only moves the Fermi level in the static crystal's bands, which is crude at 10²¹ per cm³. Phonon drag and polarons are left out, and whether the crystal can be so doped or so heated isn't calculated.", "The remaining notes are on the crystal's structure and ground state.", "Dy is calculated as trivalent, with its 4f electrons held in the core, so their moment and levels are left out. Its PAW file is pslibrary's, regenerated with an added f projector that was set by agreement with VASP."], "caution": "Some of these results are doubtful; see the notes after them.", "values": {"net_doping_per_cm3": [1e+18, 1e+19, 1e+20, 1e+21], "seebeck_coefficient_microvolt_per_K": {"300 K": [-8, -8, -7, 0], "600 K": [-17, -17, -16, -3], "900 K": [-24, -24, -22, -9]}, "seebeck_coefficient_with_scattering_by_density_of_states_microvolt_per_K": {"300 K": [12, 12, 11, 7], "600 K": [13, 13, 14, 14], "900 K": [11, 11, 12, 14]}, "seebeck_coefficient_by_axis_microvolt_per_K": {"a": {"300 K": [-7, -7, -5, 6], "600 K": [-14, -14, -12, 5], "900 K": [-18, -17, -16, 2]}, "c": {"300 K": [-14, -14, -15, -27], "600 K": [-31, -31, -33, -50], "900 K": [-51, -52, -53, -70]}}, "conductivity_over_relaxation_time_1e18_per_ohm_m_s": {"300 K": [87, 87, 87, 84], "600 K": [91, 91, 90, 86], "900 K": [95, 95, 94, 89]}, "conductivity_over_relaxation_time_by_axis_1e18_per_ohm_m_s": {"a": {"300 K": [100, 100, 100, 110], "600 K": [110, 110, 110, 110], "900 K": [120, 120, 120, 110]}, "c": {"300 K": [56, 56, 55, 42], "600 K": [54, 54, 53, 41], "900 K": [52, 52, 51, 40]}}, "undoped_seebeck_coefficient_microvolt_per_K": {"300 K": -8, "600 K": -17, "900 K": -24}, "undoped_seebeck_coefficient_with_scattering_by_density_of_states_microvolt_per_K": {"300 K": 12, "600 K": 13, "900 K": 11}, "undoped_seebeck_coefficient_by_axis_microvolt_per_K": {"a": {"300 K": -7, "600 K": -14, "900 K": -18}, "c": {"300 K": -14, "600 K": -31, "900 K": -51}}, "undoped_conductivity_over_relaxation_time_1e18_per_ohm_m_s": {"300 K": 87, "600 K": 91, "900 K": 95}, "undoped_conductivity_over_relaxation_time_by_axis_1e18_per_ohm_m_s": {"a": {"300 K": 100, "600 K": 110, "900 K": 120}, "c": {"300 K": 56, "600 K": 54, "900 K": 52}}, "undoped_carriers_of_each_sign_per_cm3": {"300 K": 9.3e+20, "600 K": 1e+21, "900 K": 1.1e+21}, "fermi_level_below_the_valence_band_top_eV": {"300 K": [0.68, 0.69, 0.69, 0.79], "600 K": [0.69, 0.69, 0.7, 0.79], "900 K": [0.7, 0.7, 0.71, 0.8]}, "conductivity_mass_in_electron_masses": {"300 K": [0.59, 0.59, 0.6, 0.72], "600 K": [0.62, 0.62, 0.63, 0.73], "900 K": [0.65, 0.66, 0.66, 0.76]}, "seebeck_mass_in_electron_masses": {"300 K": [0.54, 0.55, 0.57, 0.76], "600 K": [0.58, 0.58, 0.6, 0.72], "900 K": [0.6, 0.6, 0.61, 0.68]}, "highest_power_factor_over_relaxation_time_1e10_W_per_m_K2_s": {"300 K": 0.00066}, "doping_at_that_power_factor_per_cm3": {"300 K": 1e+21}, "seebeck_coefficient_at_that_power_factor_microvolt_per_K": {"300 K": 0}, "overlap_of_these_bands_eV": 1.07}, "structure": {"cell": {"a": 4.073, "c": 14.223}, "sites": [["Dy", "4f", "1/3", "2/3", 0.6175], ["Ni", "2b", 0, 0, 0.25], ["As", "2a", 0, 0, 0], ["As", "2c", "1/3", "2/3", 0.25]], "relaxed_in": "r²SCAN", "starting_structure": "a calculated one from the Materials Project"}, "ground_state": {"method": "r²SCAN", "program": "our DFT code", "energy_above_hull_meV_per_atom": 27, "magnetic_order_without_4f_moments": "none"}, "notes_on_the_results": {"notes": ["The undoped crystal's own electrons and holes change the coefficient by 10 μV/K or more up to 10²¹ per cm³ at 300 K, up to 10²¹ at 600 K and up to 10²¹ at 900 K, and the second set's often at heavier doping and lower temperature too. Those values, of which some even have their sign reversed, hang on the overlap, and on giving electrons and holes the same relaxation time. r²SCAN can close a real gap. In our DFT code and without spin–orbit coupling, HSE06 gives these bands no gap.", "The bands have an overlap of 1.07 eV, against an overlap of 1.03 eV without spin–orbit coupling. A narrow gap or an overlap can change much with the method, and these results with it. The 4f electrons of Dy are held in the core. That leaves out their moments, which would scatter the carriers, and their levels, which may lie in the gap and trap them.", "Within 0.3 eV of their top, the valence bands have maxima at Γ (one valley) and at Γ (one valley, 0.07 eV lower).", "BoltzTraP2 interpolated the bands from 649 k-points that symmetry leaves distinct, and misses further points in and around the overlap by about 3 meV.", "If the real crystal has a gap, even HSE06 may leave it too narrow or closed, since the structure was relaxed without one, which can move the bonds that set it.", "The undoped values hang on the overlap, and the coefficient above all on the assumption that electrons and holes have the same relaxation time. At 300, 600 and 900 K the two sets disagree even in its sign, so the bands alone don't settle it.", "The highest power factor is sought among the dopings of 10¹⁷ to 10²¹ per cm³ that give the coefficient the carriers' own sign, and leave the Fermi level within 0.5 eV of the overlap. At 300 K it is still rising at one of those limits. At 600 and 900 K there is no such doping. At 300 K its coefficient is under 100 μV/K in size, so the carriers' own conduction of heat would leave a poor thermoelectric."]}, "run_times": {"this_property": ["VASP, r²SCAN single point, 2 runs (10 atoms): 6.0 min (50 k-points, light settings) and 8.4 min (300 k-points) on 4 vCPUs (AMD EPYC).", "VASP, r²SCAN single point with band energies (10 atoms, 300 k-points, bands at 78 k-points): 5.7 min on 16 vCPUs (Intel Xeon).", "VASP, r²SCAN+SOC single point with band energies, 4 runs (10 atoms, 300 k-points): from 24 min (bands at 24 k-points) to 1.7 h (bands at 254 k-points) on 16 vCPUs, summing to 4.8 h.", "BoltzTraP2, band interpolation and Boltzmann transport (10 atoms, 28 bands, 649 irreducible k-points): 40 s on 4 vCPUs (Intel Xeon).", "BoltzTraP2, band interpolation and search for valleys (10 atoms, 28 bands, 649 irreducible k-points): 26 s on 4 vCPUs (Intel Xeon).", "Together these used 80 vCPU-hours."]}}